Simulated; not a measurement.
{"formula": "Ca2Cu2Si3", "space_group": "Cmcm", "property": "plasma frequency and Fermi velocity", "method": {"name": "r²SCAN", "program": "The DFT code and BoltzTraP2 26.3.1", "known_error": "In our tests on 28 metals, its plasma frequencies missed the measured ones by 13% in the median and were mostly too high, most of all in the magnets Fe and FeSn, at 1.7 and 2.6 times the measured."}, "notes": ["BoltzTraP2 interpolated the bands from 1018 irreducible k-points. The sums over the Fermi surface are at 300 K, without spin–orbit coupling. The plasma frequency is Drude's, unscreened. All electrons are taken to have one mean free path λ, which isn't calculated. Correlations that make electrons heavier are left out."], "structure": {"cell": {"a": 4.256, "b": 17.737, "c": 6.621}, "sites": [["Ca", "4c", 0, 0.0563, 0.25], ["Ca", "4c", 0, 0.8405, 0.25], ["Cu", "8f", 0, 0.313, 0.5616], ["Si", "4c", 0, 0.2255, 0.25], ["Si", "8f", 0, 0.4401, 0.0738]], "relaxed_in": "r²SCAN", "starting_structure": "a calculated one from the Alexandria database"}, "values": {"plasma_frequency_eV": 3.68, "rms_fermi_velocity_1e5_m_per_s": 5.75, "resistivity_times_mean_free_path_1e-16_ohm_m2": 22.4, "lowest_plasma_frequency_eV": 2.92, "highest_plasma_frequency_eV": 4.45, "resistivity_times_mean_free_path_along_best_axis_1e-16_ohm_m2": 15.4, "resistivity_times_mean_free_path_along_worst_axis_1e-16_ohm_m2": 32.1}, "ground_state": {"method": "r²SCAN", "program": "dft", "energy_above_hull_meV_per_atom": 63, "magnetic_order": "none"}, "notes_on_the_results": {"notes": ["The plasma frequency is 4.45 eV along a, 3.52 along b and 2.92 along c, with a root mean square of 3.68. On their own k-mesh, these sums have 0.28 states per eV and atom at the Fermi level.", "The resistivity times λ is 15.4 × 10⁻¹⁶ Ω m² along a, 26.4 along b and 32.1 along c, with a harmonic mean of 22.4."]}, "run_times": {"this_property": ["r²SCAN single point with band energies, 7 runs (14 atoms, 162 k-points): from 14 s (bands at 80 k-points) to 34 s (bands at 1,018 k-points) on 16 vCPUs, summing to 3.0 min.", "BoltzTraP2, band interpolation and Boltzmann transport, 4 runs (14 atoms, 5 bands): from 5 s (156 irreducible k-points) to 8 s (1,018 irreducible k-points) on 4 vCPUs (AMD EPYC), summing to 26 s.", "Together these used 49 vCPU-minutes."]}}